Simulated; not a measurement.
{"formula": "BaZrF6", "space_group": "P2_1/c", "property": "relaxed structure and formation energy", "method": {"name": "r²SCAN", "program": "dft", "known_error": "On oxides and halides in our tests, it missed measured formation enthalpies by 0.07 eV per atom and volumes by 1% on average. Its competing phases and elements may have used any of our builds. Put on one zero, their energies agreed within 0.13 meV per atom in nine of ten, but about one magnetic run in fifty ended in another state."}, "notes": ["A learned potential took the relaxation's first steps, and DFT finished it. No distortion of lower symmetry was looked for, except any that an order of spins or orbitals brings, so the crystal may be unstable against one.", "The hull is built from a list of measured and predicted phases of these elements, in the same method. Most of those were relaxed by a learned potential and then loosely by DFT, which in a few left the potential's cell as it was.", "In our tests the cohesive energies of 22 transition metals missed by 0.4 eV per atom on average, and a compound carries its elements' errors in proportion.", "A label such as F1 counts that element's sites, in the structure's order.", "The formation energy is relative to bcc Ba, ω-Zr (lower in r²SCAN than its usual form) and F₂ molecules.", "The gap of a halide in r²SCAN is typically 25 to 35% too narrow, by our tests."], "values": {"formation_energy_eV_per_atom": -4.173, "energy_above_hull_meV_per_atom": 0, "cohesive_energy_eV_per_atom": 5.8, "band_gap_eV": 7.26, "gap_is_direct": false, "least_direct_gap_eV": 7.29, "density_g_per_cm3": 5.01, "volume_Å3_per_atom": 14.19, "magnetic_order": "none", "dimensions_of_bonding": 3, "is_polar": false, "nearest_neighbours_Å": {"Zr–F": 2.0, "Ba–F": 2.66}, "neighbours": {"Ba": "11 F at 2.66 to 3.13 Å [1 more F at 3.37 Å]", "Zr": "8 F (7 at 2.00 to 2.26 and 1 at 2.69 Å)", "F1": "2 Zr at 2.09 and 2.69 Å and 2 Ba at 2.75 and 2.77 Å", "F2, F3 and F4": "1 Zr at 2.02 to 2.04 Å and 2 Ba at 2.66 to 3.01 Å", "F5": "1 Zr at 2.00 Å and 1 Ba at 2.70 Å", "F6": "2 Zr at 2.16 and 2.26 Å (115° apart) and 2 Ba at 2.90 and 3.13 Å"}, "shortest_distances_of_other_pairs_Å": {"Zr–Zr": 3.72, "Ba–Zr": 3.9}, "lowest_mixture_of_other_formulas": [{"formula": "Ba2ZrF8", "space_group": "Pnma", "share_of_atoms": 0.688, "formation_energy_eV_per_atom": -4.216, "structure_is_from": "the Materials Project"}, {"formula": "ZrF4", "space_group": "P2_1/c", "share_of_atoms": 0.312, "formation_energy_eV_per_atom": -4.045, "structure_is_from": "the Materials Project"}], "energy_above_that_mixture_meV_per_atom": -10}, "measured": ["Measured at an unlisted temperature: a = 6.493 Å, b = 9.530 Å, c = 9.203 Å and β = 127.09° (Laval et al., Acta Crystallographica B 34, 1070, 1978; COD 2106543). The relaxed volume is the same. In the measured cell, the relaxed fractional coordinates put every atom within 0.03 Å of its measured place.", "Measured: volume 14.20 Å³/atom (diffraction)."], "structure": {"cell": {"a": 6.527, "b": 9.502, "c": 9.199, "beta": 127.25}, "sites": [["Ba", "4e", 0.0892, 0.181, 0.3618], ["Zr", "4e", 0.3802, 0.5362, 0.6355], ["F", "4e", 0.0485, 0.0316, 0.8855], ["F", "4e", 0.1803, 0.719, 0.5302], ["F", "4e", 0.228, 0.04, 0.6777], ["F", "4e", 0.3371, 0.1551, 0.2106], ["F", "4e", 0.426, 0.6041, 0.8595], ["F", "4e", 0.483, 0.6234, 0.4707]], "relaxed_in": "r²SCAN", "before_relaxation": {"source": "a measured one from the Crystallography Open Database", "space_group": "P2_1/c", "cell": {"a": 6.493, "b": 9.53, "c": 9.203, "beta": 127.09}, "sites": [["Ba", "4e", 0.0896, 0.1807, 0.3618], ["Zr", "4e", 0.3791, 0.5362, 0.6354], ["F", "4e", 0.0476, 0.0303, 0.8873], ["F", "4e", 0.1798, 0.7192, 0.5301], ["F", "4e", 0.2281, 0.0406, 0.679], ["F", "4e", 0.3373, 0.1535, 0.2103], ["F", "4e", 0.4225, 0.6043, 0.8579], ["F", "4e", 0.4834, 0.6217, 0.4712]]}}, "notes_on_the_results": {"notes": ["Through its 11 F, Ba shares faces with 2 Zr, edges with 3 Ba and 4 Zr, and corners with 4 Ba and 1 Zr. Through its 8 F, Zr shares faces with 2 Ba, edges with 4 Ba and 2 Zr, and a corner with 1 Ba.", "Another structure of this formula, a measured one (COD 1545777) in space group Cmme, lies 9 meV per atom above the crystal.", "The relaxed crystal is itself among the listed phases, one from the Materials Project, and the Materials Project or the COD lists a sample in its space group.", "No moments survive from a start with parallel spins.", "The band gap is indirect, from Γ to the zone-boundary point k = (0.5, 0, 0). The least direct gap lies at the zone-boundary point k = (0.5, 0, 0). Here k is in the reciprocal axes of the conventional cell."]}, "run_times": {"relaxation_and_ground_state": ["The learned potential PET-MAD, first guess at the structure, which DFT may not use (32 atoms): 17 s on 4 vCPUs (Intel Xeon).", "r²SCAN single point, 2 runs (32 atoms): 10 s (24 k-points, spin-polarised) and 16 s (90 k-points) on 16 vCPUs (AMD EPYC).", "r²SCAN relaxation (32 atoms, 24 k-points, 6 steps): 14 s on 16 vCPUs (AMD EPYC).", "r²SCAN single point with band energies, 3 runs (32 atoms, 24 k-points): from 9 s (bands at 10 k-points) to 20 s (bands at 76 k-points) on 16 vCPUs (AMD EPYC), summing to 42 s.", "Together these used 23 vCPU-minutes."]}}